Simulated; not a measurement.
{"formula": "BaIrO3", "space_group": "P6_3mc", "property": "plasma frequency and Fermi velocity", "method": {"name": "r²SCAN", "program": "The DFT code and BoltzTraP2 26.3.1", "known_error": "In our tests on 28 metals, its plasma frequencies missed the measured ones by 13% in the median and were mostly too high, most of all in the magnets Fe and FeSn, at 1.7 and 2.6 times the measured."}, "notes": ["BoltzTraP2 interpolated the bands from 784 irreducible k-points. The sums over the Fermi surface are at 300 K, without spin–orbit coupling. The plasma frequency is Drude's, unscreened. All electrons are taken to have one mean free path λ, which isn't calculated. Correlations that make electrons heavier are left out."], "caution": "Some of these results are doubtful; see the notes after them.", "structure": {"cell": {"a": 5.777, "c": 5.099}, "sites": [["Ba", "2b", "1/3", "2/3", 0], ["Ir", "2a", 0, 0, 0.1905], ["O", "6c", 0.1573, 0.8427, 0.4395]], "relaxed_in": "r²SCAN", "starting_structure": "a calculated one from the Alexandria database"}, "values": {"plasma_frequency_eV": 2.74, "rms_fermi_velocity_1e5_m_per_s": 3.0, "resistivity_times_mean_free_path_1e-16_ohm_m2": 26.3, "lowest_plasma_frequency_eV": 0.81, "highest_plasma_frequency_eV": 4.61, "resistivity_times_mean_free_path_along_best_axis_1e-16_ohm_m2": 10.7, "resistivity_times_mean_free_path_along_worst_axis_1e-16_ohm_m2": 99.1}, "ground_state": {"method": "r²SCAN", "program": "dft", "energy_above_hull_meV_per_atom": 10, "magnetic_order": "none"}, "notes_on_the_results": {"notes": ["The plasma frequency is 0.81 eV in the ab plane and 4.61 along c, with a root mean square of 2.74. On their own k-mesh, these sums have 0.47 states per eV and atom at the Fermi level.", "The resistivity times λ is 99.1 × 10⁻¹⁶ Ω m² in the ab plane and 10.7 along c, with a harmonic mean of 26.3.", "Its free electrons move almost only along one direction. Such a metal often opens a gap by a Peierls distortion, which needs a larger cell or less symmetry than the relaxation allows.", "The remaining notes are on the crystal's structure and ground state.", "The crystal lies 10 meV per atom above another structure of this formula, one from our own calculations in space group Pnma."]}, "run_times": {"this_property": ["r²SCAN single point with band energies (10 atoms, 392 k-points, bands at 50 k-points): 33 s on 4 vCPUs (AMD EPYC).", "r²SCAN single point with band energies, 6 runs (10 atoms, 392 k-points): from 15 s (bands at 300 k-points) to 26 s (bands at 320 k-points) on 16 vCPUs (AMD EPYC), summing to 2.0 min.", "BoltzTraP2, band interpolation and Boltzmann transport, 4 runs (10 atoms, 3 bands): from 4 s (50 irreducible k-points) to 8 s (784 irreducible k-points) on 4 vCPUs (AMD EPYC), summing to 20 s.", "Together these used 36 vCPU-minutes."]}}